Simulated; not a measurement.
{"formula": "Mg5Ag6Ge", "space_group": "Immm", "property": "electric field gradients and quadrupole couplings", "method": {"name": "r²SCAN", "program": "dft", "known_error": "In our tests on 74 crystals, 83 quadrupole couplings of various elements lay typically 10% from the measured ones, and within 25% four times in five, though small ones can be far off."}, "caution": "Some of these results are doubtful; see the notes after them.", "values": {"sites": null}, "structure": {"cell": {"a": 4.611, "b": 6.673, "c": 13.941}, "sites": [["Mg", "2a", 0, 0, 0], ["Mg", "4i", 0, 0, 0.3306], ["Mg", "4j", 0.5, 0, 0.1661], ["Ag", "4h", 0, 0.2476, 0.5], ["Ag", "8l", 0, 0.2514, 0.1664], ["Ge", "2d", 0.5, 0, 0.5]], "relaxed_in": "r²SCAN", "starting_structure": "a calculated one from the Alexandria database"}, "ground_state": {"method": "r²SCAN", "program": "dft", "energy_above_hull_meV_per_atom": 75, "magnetic_order": "none"}, "notes_on_the_results": {"notes": ["The gradients are for atoms at rest. Vzz is the tensor's principal value of largest size, in 10²¹ V/m², and η its asymmetry. C_Q is the size of eQVzz/h, for ²⁵Mg, which has spin 5/2 and Q = +199 mb (Stone, IAEA, INDC(NDS)-0833, 2021). A site's number counts its element's sites in the structure's order. None is given as a value, since a gradient at Mg didn't settle.", "At Mg1, Vzz = +0.91 along b and η = 0.37, so ²⁵Mg has C_Q = 4.38 MHz and its highest NQR line at 1.28 MHz.", "At Mg2, Vzz = −0.53 along b and η = 0.43, so ²⁵Mg has C_Q = 2.53 MHz and its highest NQR line at 0.734 MHz. A coarser mesh of k-points changes it by 6%.", "The gradient at Mg3 didn't settle, since its Vzz of about +0.10 changes by 0.04 on a coarser mesh of k-points.", "Vzz at other sites: Ag1 −0.72 (with η = 0.96, so of unsure sign), Ag2 −0.70, Ge −1.27. Vzz at Ge is unsure, since it changes much with the k-points.", "At another element's site that isn't called unsure, a coarser mesh of k-points may change the gradient by up to a quarter, or by 0.04 × 10²¹ V/m² where it is small."]}, "run_times": {"this_property": ["r²SCAN single point with electric field gradients, 2 runs (12 atoms): 9 s (432 k-points) and 18 s (960 k-points) on 16 vCPUs (AMD EPYC)."]}}